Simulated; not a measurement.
{"formula": "HoHO", "space_group": "F-43m", "property": "second-order optical susceptibility", "method": {"name": "r²SCAN perturbation theory to third order, for the electrons at low frequency with the ions held", "program": "Our DFT code, with our own scripts for the figures over directions", "known_error": "In our tests on 17 crystals with gaps over 1.5 eV in r²SCAN, a main entry was typically 15% from the one measured with infrared light and at worst 3 times it, in NaNO₂, and small entries were far rougher."}, "notes": ["The response has local fields but no excitons, and keeps r²SCAN's own gap, which is about 4.5 eV on its k-mesh, though a mesh can miss the band edges.", "d is half of χ⁽²⁾, in Voigt's notation with x, y and z along a, b and c. Symmetry, and Kleinman's at low frequency, gives the entries that aren't listed, and all change sign in the inverted crystal.", "A powder's d is Kurtz and Perry's root mean square over orientations, which ignores phase matching. The largest d is a size, without its sign.", "Miller's ratio is the powder's d over the cube of the mean linear susceptibility.", "A direction in square brackets is a lattice vector's.", "The tests that give the known error had no compound of Ho.", "The remaining notes are on the crystal's structure and ground state.", "Ho is calculated as trivalent, with its 4f electrons held in the core, so their moment and levels are left out. Its PAW file is pslibrary's, regenerated with an added f projector that was set by agreement with VASP.", "The gap in r²SCAN is usually too narrow, but the 4f levels that are left out, above all Pr's and Tb's, can really lie inside a wide gap, and make the real one narrower still."], "values": {"powder_d_pm_per_V": 3.65, "largest_d_with_pump_and_harmonic_polarised_alike_pm_per_V": 4.98, "light_polarised_for_that_d": "along [111]", "d_pm_per_V": {"d14": 4.31}, "refractive_index": 2.104, "miller_ratio_pm_per_V": 0.091}, "structure": {"cell": {"a": 5.232}, "sites": [["Ho", "4a", 0, 0, 0], ["O", "4c", 0.25, 0.25, 0.25], ["H", "4d", 0.75, 0.75, 0.75]], "relaxed_in": "r²SCAN", "starting_structure": "a calculated one from the Open Quantum Materials Database"}, "ground_state": {"method": "r²SCAN", "program": "our DFT code", "energy_above_hull_meV_per_atom": 0, "magnetic_order_without_4f_moments": "none"}, "run_times": {"this_property": ["Our DFT code, r²SCAN DFPT Raman tensors and χ⁽²⁾ with their ground state (3 atoms, 5×5×5 k-mesh, 10×10×10 k-mesh for the field's response in a reduced basis): 65 s on 16 vCPUs (AMD EPYC)."]}}